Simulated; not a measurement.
{"formula": "LiReBr6", "space_group": "C2/m", "property": "orbital make-up of the electronic states", "method": {"name": "r²SCAN+rVV10, with Löwdin's projections of the states", "program": "our DFT code", "known_error": "In our tests on 61 crystals, our DFT code and VASP agreed within 0.05 eV on a centre and 1 point on a share nine times in ten, but another choice of orbitals often changes a share by 10 to 60% of itself, and typically moves a centre by 0.1 eV, or by 0.3 for an early metal's d and 0.7 for a metal's p."}, "notes": ["Our DFT code projects the states on free atoms' orbitals, made orthogonal by Löwdin's method, and our own script averages over energy, so counts and shares are approximate.", "A shell's centre is the mean energy of the middle 80% of its filled states, over all its element's atoms, and its marks are the means around their 10% and 90% points. Its count includes its share of the bonds, so a formally empty shell has one too.", "Energies are from the Fermi level, and states are counted down to −12 eV, or −17 for Br 4p. A shell may have gaps between its marks, so its centre is a mean and needn't be a level. Weight in a distant band can pull a mark far out, and the centre too.", "Densities of states are of both spins, and are converged to about 5%, except beside narrow peaks and in dips. Those at the Fermi level are averaged over about 0.1 eV, so beside a steep edge they take in its tail.", "The rest of the states lies in shells that aren't named, such as most elements' outer s, or in no orbital, as between the atoms. Most metals' empty p shells aren't projected on, so their neighbours' counts and shares take in part of that weight.", "These states are calculated without spin–orbit coupling, which would split Br 4p and Re 5d.", "The remaining notes are on the crystal's structure and ground state.", "Without a U, r²SCAN+rVV10 can turn an insulating oxide or halide with moments into a metal.", "The magnetic orders were compared without spin–orbit coupling, which is strong on Re, and can change which is lowest.", "r²SCAN+rVV10 can give a metal moments that are too large, or that the real one lacks, and can choose the wrong order."], "structure": {"cell": {"a": 6.544, "b": 11.112, "c": 6.406, "beta": 111.47}, "sites": [["Li", "2a", 0, 0, 0], ["Re", "2d", 0, 0.5, 0.5], ["Br", "4i", 0.272, 0, 0.73], ["Br", "8j", 0.237, 0.3406, 0.7446]], "relaxed_in": "r²SCAN+rVV10", "starting_structure": "a calculated one from the Alexandria database"}, "values": {"filled_shells": {"Re 5d": {"electrons_per_atom": 5.1, "centre_eV": -3.43, "lower_mark_eV": -4.7, "upper_mark_eV": -0.4}, "Br 4p": {"electrons_per_atom": 5.3, "centre_eV": -2.36, "lower_mark_eV": -4.5, "upper_mark_eV": -0.8}}, "states_at_the_fermi_level_per_eV_per_atom": 0.45, "mean_states_per_eV_per_atom_in_ranges_from_the_fermi_level": {"−1.5 to 0 eV": 0.99, "−0.3 to 0 eV": 0.42, "0 to 0.3 eV": 0.35, "0 to 1.5 eV": 0.29}, "shares_at_the_fermi_level_percent": {"Br 4p": 57, "Re 5d": 42, "the rest": 1}, "states_at_the_fermi_level_per_eV_per_atom_of_its_element": {"Re 5d": 1.5, "Br 4p": 0.34}}, "ground_state": {"method": "r²SCAN+rVV10", "program": "our DFT code", "energy_above_hull_meV_per_atom": 39, "magnetic_order": "ferromagnetic"}, "notes_on_the_results": {"notes": ["Within 1.5 eV of the Fermi level the density of states, per eV and atom and averaged over about 0.1 eV, is highest (1.63) at −0.85 eV. It stays above half of that from −2.23 to −0.63 eV, which reaches beyond those 1.5 eV. Unaveraged, it is under 0.002, as in a gap or a very light band, from about +0.48 to +0.93 eV.", "The remaining notes are on the crystal's structure and ground state.", "Spin–orbit coupling takes the ground state's density of states at the Fermi level from 0.45 to 0.32 per eV per atom."]}, "run_times": {"this_property": ["Our DFT code, r²SCAN+rVV10 single point with density of states (8 atoms, 294 k-points, 1,584-point k-mesh for the density of states, spin-polarised): 1.8 min on 16 vCPUs (Intel Xeon)."]}}